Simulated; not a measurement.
{"formula": "Cu2MgSiSe3S", "space_group": "Cm", "property": "self-trapping of a carrier as a small polaron", "of": {"carrier": "electron"}, "method": {"name": "r²SCAN supercell at one k-point, searched from several distortions in PBEsol, with the carrier's self-interaction avoided by taking its energy from an orbital of the distorted, neutral cell and its forces from a run with a twentieth of it, and corrected for the cell's size", "program": "VASP 6.6.1, with our DFT code for the permittivities, and pydefect 0.10.1 for the correction", "known_error": "In 34 cases in oxides and halides, of which only three were free holes, it agreed with measurement on whether a carrier traps itself."}, "notes": ["A starting distortion around a single atom was calculated for Si and Cu, and for no other element.", "The remaining notes are on the crystal's structure and ground state.", "r²SCAN puts Cu's and Ag's filled d levels too high, so such a compound's gap is typically 0.6 to 1.1 eV too narrow, and can close."], "structure": {"cell": {"a": 7.922, "b": 7.937, "c": 6.629, "beta": 126.18}, "sites": [["Cu", "4b", 0, 0.2359, 0], ["Mg", "2a", 0.4812, 0, 0.4739], ["Si", "2a", 0.9988, 0, 0.4828], ["Se", "2a", 0.6395, 0, 0.2252], ["Se", "4b", 0.1235, 0.2298, 0.7423], ["S", "2a", 0.0955, 0, 0.2384]], "relaxed_in": "r²SCAN", "starting_structure": "a calculated one from the Open Quantum Materials Database"}, "values": {"trapping_energy_eV": 0.0}, "ground_state": {"method": "r²SCAN", "program": "our DFT code", "energy_above_hull_meV_per_atom": 20, "magnetic_order": "none"}, "notes_on_the_results": {"notes": ["The supercell has 48 atoms, and its images lie 10.3 Å apart. In that cell, at one mean-value k-point, away from Γ, VASP relaxed two starting distortions with PBEsol, and then with r²SCAN the lowest that stayed localised and the likeliest that didn't. In r²SCAN, at that k-point, the undistorted cell's lowest empty orbital is 38% on Se, 28% on Si, 16% on Cu, 10% on S and 8% on Mg, counting only what lies within spheres about the atoms, which would miss much of it if it is s-like. The electron's level is the energy of the lowest empty orbital of the distorted, neutral cell.", "A localised electron is only metastable, and costs 0.48 eV more than a free one at the conduction-band bottom. So the trapping energy is given as 0. Its level lies 0.00 eV above that edge, and the distortion costs 0.48 eV.", "24% of its orbital is on one Si, with 34% in all on three Se and 11% on one S nearby. The Si's bond to S, of 2.17 Å, lengthens by 0.14 Å, and its 3 bonds to Se, of 2.29 Å, lengthen by between 0.10 and 0.13 Å.", "These energies already include pydefect's correction for the cell's small size, mostly for the ions' polarisation beyond it. It lowers the electron's energy by 0.05 eV and deepens its level by 0.11 eV, but those parts depend on the supercell, and only the totals belong to the crystal. The correction uses a high-frequency permittivity of 6.6 to 7.3 by axis, and a static permittivity of 8.8 to 9.1 by axis."]}, "run_times": {"this_property": ["Our DFT code, r²SCAN single point (8 atoms, 60 k-points): 13 s on 4 vCPUs (AMD EPYC).", "Our DFT code, r²SCAN DFPT Γ-point phonons, permittivity and Born charges with their ground state (8 atoms, 128 k-points, further k-points of its own for the field's response): 67 s on 16 vCPUs (AMD EPYC).", "pydefect, finite-size charge corrections, 2 runs: 2 to 3 s each on 4 vCPUs (AMD EPYC)."]}}